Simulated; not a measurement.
{"material": "amorphous SiO₂/largely crystalline HfO₂ with an oxide layer of 75% Na and 25% Li", "family": "dipole layers between amorphous silica and largely crystalline hafnia", "design": {"dopant": "Li", "codopant": "Na", "share": 75}, "added_cations_1e14_per_cm2": {"Li": 1.81, "Na": 5.44}, "method": "Learned potentials made this structure. NEP89 quenched the two films, and PET-MAD relaxed them, and then, with every mass set to 25 u, melted the middle of the stack at 5000 K, held it at 3200 K for 4.5 ps, cooled it to 1400 K in 9 ps and then to 100 K, and relaxed it. r²SCAN at 500 eV (PAW, Γ point, dipole correction) then relaxed it for up to 12 steps, towards 0.12 eV/Å. Atoms tagged 0 stayed where the potentials put them, and those tagged 2 moved as one body. The undoped stacks' and crystalline oxides' values were calculated beforehand in the DFT code, with the same PAW files. A threshold shift is the vacuum step of a blank, which is the same stack with a layer of HfO₂, less this stack's.", "check_against_measurements": "This method missed its check: for six elements, differences between mean shifts were 0.32 V off, where 0.25 was allowed and predicting no change gives 0.44. That supports a large change's direction, and not its size. The other quantities are unchecked. No measured shift was compared for Li. No measured shift was compared for Na.", "limits": "There is no silicon channel, gate metal or fixed charge, and the layer was put at the interface by hand. The potentials have no explicit long-range electrostatics. PET-MAD's energies favour large dipoles more than r²SCAN's do, so it probably exaggerates differences between layers. The slab's free faces can set its gap. The melt's height is fixed by an assumed volume for each oxide, which the added thickness mostly repeats.", "note": "This is one small glass. Its step scatters from glass to glass by 0.6 to 1.2 V, depending on the layer, so only the mean of many is a prediction. A state's shares are as the DFT code divides it among the atoms, and another division would give other shares.", "zero_of_the_shifts": "The blank only adds HfO₂ to HfO₂, which should shift nothing, yet its vacuum step lies 0.26 ± 0.05 V from that of the stack with no layer, for an unknown cause. So the zero of these shifts is unsure by about that much, and those from the blank were mostly more negative than the measured ones.", "threshold_shift_of_all_cells_V": {"mean": -1.454, "standard_error": 0.088, "cells": 125, "mean_from_the_stack_with_no_layer": -1.189}, "r2SCAN": {"vacuum_step_hafnia_less_silica_eV": -1.61, "slab_gap_eV": 3.625, "highest_filled_state_shares": {"O": 0.95, "Si": 0.05, "Hf": 0.0, "Na": 0.0, "Li": 0.0}, "lowest_empty_state_shares": {"O": 0.4, "Si": 0.0, "Hf": 0.6, "Na": 0.0, "Li": 0.0}, "threshold_shift_V": -0.016, "largest_force_left_eV_per_angstrom": 0.114, "dopants": {"Li": {"effective_coordination_number": 2.86, "oxygen_bond_angstrom": 1.859, "share_of_its_oxygens_on_Si": 0.83, "share_of_its_oxygens_on_Hf": 0.5}, "Na": {"effective_coordination_number": 4.84, "oxygen_bond_angstrom": 2.425, "share_of_its_oxygens_on_Si": 0.77, "share_of_its_oxygens_on_Hf": 0.5}}, "Si_O_Si_bridges": 42, "oxygens_on_one_Si": 14, "O_O_bonds": 0}, "structure_from_the_learned_potentials": {"cell_angstrom": [10.5, 10.5, 28.0], "elements": "O Si O O O O O O O O O O O Si Si Si O O Si Si O O O O Si Si O Si Si O Si O Si O O O O Si O Si Si O O O Si O O O O O Si O O O O O O O Si O Si O Si O O Si Si Si Si O O O O Hf O O O Hf O O O Hf O O Hf O O Hf Hf O O Hf O O O O Hf O O O O Hf Hf O Hf O Hf Hf O Hf O O O Hf O O Hf O O Hf O O O Hf Hf O Hf O O O O Hf Hf O O Hf O O O O O Hf O O Na Li Na O O Na Na Na O Li O Na", "tags": "100110001110111100110010000011100110110001111101011010011110000111001100121121222111221122211111122121222221211212221121221121112212211221112221111111111111", "positions_angstrom": [[8.373, 10.45, 11.826], [8.002, 7.991, 6.143], [7.133, 3.147, 7.514], [7.882, 6.601, 9.594], [0.315, 1.566, 12.521], [8.863, 3.274, 5.606], [6.727, 7.056, 5.756], [1.797, 2.548, 8.593], [10.342, 3.348, 14.393], [6.619, 6.506, 16.881], [5.156, 1.466, 12.77], [3.029, 1.208, 6.679], [0.444, 9.609, 11.877], [4.019, 1.278, 11.688], [9.167, 7.59, 14.312], [2.468, 3.876, 11.374], [7.755, 9.486, 5.482], [6.931, 1.698, 5.257], [5.689, 5.792, 15.712], [3.092, 1.093, 15.507], [6.109, 5.636, 7.889], [7.339, 0.576, 7.618], [9.364, 3.569, 10.034], [2.779, 5.827, 8.495], [5.842, 5.8, 6.302], [6.678, 1.872, 8.384], [9.803, 2.257, 8.062], [6.895, 0.259, 6.059], [3.459, 9.606, 9.722], [3.687, 10.107, 15.298], [1.009, 2.522, 13.606], [10.271, 7.116, 8.274], [10.006, 3.238, 6.744], [2.549, 0.737, 12.153], [6.765, 4.432, 10.308], [5.298, 10.439, 6.061], [5.146, 6.383, 10.046], [7.939, 3.338, 10.67], [10.113, 4.796, 7.189], [2.876, 5.554, 6.895], [8.895, 7.682, 8.933], [7.239, 1.987, 9.903], [7.982, 3.31, 12.316], [4.496, 10.496, 10.69], [9.361, 9.23, 11.69], [7.94, 8.123, 15.217], [8.03, 8.326, 7.728], [1.135, 3.675, 10.559], [1.516, 6.285, 6.31], [2.027, 10.269, 9.932], [1.143, 0.482, 11.257], [4.183, 9.732, 8.227], [3.706, 2.812, 11.076], [0.881, 2.665, 6.094], [4.234, 6.1, 6.172], [9.255, 8.72, 10.098], [1.773, 1.484, 14.621], [5.816, 1.779, 17.616], [3.515, 6.401, 9.875], [3.01, 3.944, 6.702], [10.464, 6.344, 6.85], [6.355, 4.455, 5.487], [4.367, 0.51, 7.265], [3.032, 5.407, 11.1], [0.153, 1.238, 10.179], [6.506, 5.77, 9.438], [2.219, 2.569, 7.013], [7.271, 3.165, 5.901], [0.289, 2.708, 9.468], [3.26, 8.001, 10.058], [9.401, 7.14, 5.844], [5.075, 1.674, 8.167], [8.698, 1.937, 17.859], [9.153, 9.926, 22.315], [5.672, 9.134, 17.147], [2.49, 1.48, 17.028], [5.653, 8.463, 20.921], [8.963, 5.485, 18.46], [2.153, 0.686, 20.735], [2.154, 3.211, 20.923], [7.404, 0.72, 22.69], [7.583, 8.362, 17.224], [2.354, 4.202, 17.021], [0.447, 9.465, 18.9], [7.402, 7.344, 21.211], [3.902, 5.97, 22.682], [4.035, 7.006, 18.734], [3.933, 2.996, 17.458], [2.154, 9.928, 22.316], [3.904, 8.778, 22.742], [9.151, 0.68, 20.732], [5.511, 0.118, 18.654], [9.208, 9.712, 16.945], [6.472, 5.231, 14.42], [2.071, 3.651, 12.974], [4.055, 4.44, 18.962], [7.339, 3.052, 17.067], [3.904, 0.72, 22.686], [2.154, 8.461, 20.924], [4.404, 6.801, 15.683], [5.654, 5.937, 20.73], [2.313, 5.538, 18.484], [3.903, 2.095, 21.216], [9.153, 3.206, 20.926], [5.653, 4.68, 22.312], [7.4, 3.53, 22.741], [3.902, 7.347, 21.213], [8.427, 4.182, 14.305], [7.402, 8.778, 22.738], [3.716, 8.402, 16.929], [3.809, 1.698, 19.137], [0.404, 3.527, 22.741], [5.415, 4.448, 16.744], [5.654, 9.929, 22.315], [9.155, 8.457, 20.923], [0.4, 5.968, 22.691], [9.337, 0.275, 18.676], [8.771, 4.485, 16.594], [9.157, 5.93, 20.73], [2.075, 0.31, 18.654], [2.148, 5.935, 20.732], [3.904, 3.53, 22.741], [1.908, 7.041, 17.19], [0.35, 8.443, 16.957], [0.403, 7.341, 21.216], [3.76, 9.615, 18.7], [5.696, 5.698, 18.64], [4.186, 2.288, 15.468], [0.404, 8.777, 22.743], [7.403, 5.971, 22.682], [7.38, 2.66, 15.116], [2.153, 4.679, 22.314], [7.402, 2.093, 21.216], [9.375, 7.187, 17.577], [7.331, 7.062, 19.116], [0.404, 2.092, 21.215], [5.653, 3.212, 20.921], [7.437, 9.954, 18.846], [9.3, 5.976, 14.225], [0.358, 5.061, 18.769], [5.656, 0.686, 20.734], [9.153, 4.678, 22.315], [0.401, 0.718, 22.687], [0.488, 1.612, 19.089], [1.68, 9.596, 13.882], [8.961, 1.529, 12.483], [5.518, 3.934, 12.46], [1.979, 9.55, 16.906], [7.257, 4.319, 18.802], [0.341, 2.983, 17.164], [6.292, 10.064, 12.273], [1.076, 5.436, 15.139], [9.03, 8.054, 12.744], [5.713, 1.856, 14.5], [0.113, 8.115, 14.949], [9.028, 0.29, 9.094]]}, "structure_after_r2SCAN": {"cell_angstrom": [10.5, 10.5, 28.0], "elements": "O Si O O O O O O O O O O O Si Si Si O O Si Si O O O O Si Si O Si Si O Si O Si O O O O Si O Si Si O O O Si O O O O O Si O O O O O O O Si O Si O Si O O Si Si Si Si O O O O Hf O O O Hf O O O Hf O O Hf O O Hf Hf O O Hf O O O O Hf O O O O Hf Hf O Hf O Hf Hf O Hf O O O Hf O O Hf O O Hf O O O Hf Hf O Hf O O O O Hf Hf O O Hf O O O O O Hf O O Na Li Na O O Na Na Na O Li O Na", "tags": "100110001110111100110010000011100110110001111101011010011110000111001100121121222111221122211111122121222221211212221121221121112212211221112221111111111111", "positions_angstrom": [[8.355, 10.296, 11.966], [8.002, 7.991, 6.143], [7.133, 3.147, 7.514], [7.873, 6.614, 9.605], [0.308, 1.469, 12.44], [8.863, 3.274, 5.606], [6.727, 7.056, 5.756], [1.797, 2.548, 8.593], [10.447, 3.136, 14.394], [6.631, 6.205, 16.672], [5.206, 1.39, 12.634], [3.029, 1.208, 6.679], [0.463, 9.536, 11.808], [4.043, 1.244, 11.582], [9.246, 7.33, 14.079], [2.503, 3.814, 11.363], [7.755, 9.486, 5.482], [6.931, 1.698, 5.257], [5.721, 5.474, 15.508], [3.18, 0.783, 15.283], [6.109, 5.636, 7.889], [7.339, 0.576, 7.618], [9.407, 3.603, 9.973], [2.779, 5.827, 8.495], [5.842, 5.8, 6.302], [6.678, 1.872, 8.384], [9.803, 2.257, 8.062], [6.895, 0.259, 6.059], [3.442, 9.552, 9.689], [3.731, 9.786, 15.022], [1.077, 2.342, 13.536], [10.271, 7.116, 8.274], [10.006, 3.238, 6.744], [2.554, 0.757, 12.025], [6.824, 4.398, 10.284], [5.298, 10.439, 6.061], [5.147, 6.305, 10.07], [8.003, 3.295, 10.621], [10.113, 4.796, 7.189], [2.876, 5.554, 6.895], [8.895, 7.682, 8.933], [7.283, 1.955, 9.881], [8.069, 3.178, 12.248], [4.49, 10.427, 10.641], [9.378, 9.146, 11.65], [7.992, 7.827, 14.974], [8.03, 8.326, 7.728], [1.15, 3.58, 10.604], [1.516, 6.285, 6.31], [2.003, 10.203, 9.862], [1.127, 0.43, 11.188], [4.183, 9.732, 8.227], [3.764, 2.798, 11.004], [0.881, 2.665, 6.094], [4.234, 6.1, 6.172], [9.243, 8.78, 10.031], [1.835, 1.235, 14.476], [5.886, 1.431, 17.424], [3.52, 6.354, 9.885], [3.01, 3.944, 6.702], [10.464, 6.344, 6.85], [6.355, 4.455, 5.487], [4.367, 0.51, 7.265], [3.002, 5.368, 11.101], [0.134, 1.188, 10.113], [6.521, 5.743, 9.439], [2.219, 2.569, 7.013], [7.271, 3.165, 5.901], [0.294, 2.685, 9.462], [3.284, 7.958, 10.06], [9.401, 7.14, 5.844], [5.075, 1.674, 8.167], [8.76, 1.596, 17.658], [9.218, 9.509, 22.085], [5.715, 8.819, 16.88], [2.614, 1.107, 16.822], [5.718, 8.045, 20.692], [8.995, 5.174, 18.245], [2.218, 0.268, 20.505], [2.219, 2.794, 20.693], [7.469, 0.302, 22.461], [7.635, 8.044, 16.96], [2.421, 3.843, 16.814], [0.508, 9.08, 18.661], [7.467, 6.927, 20.982], [3.966, 5.553, 22.453], [4.094, 6.631, 18.524], [3.999, 2.642, 17.265], [2.219, 9.51, 22.086], [3.969, 8.361, 22.513], [9.216, 0.263, 20.502], [5.559, -0.254, 18.417], [9.277, 9.375, 16.712], [6.545, 4.945, 14.239], [2.134, 3.523, 12.968], [4.116, 4.064, 18.762], [7.396, 2.699, 16.872], [3.968, 0.303, 22.456], [2.218, 8.044, 20.694], [4.427, 6.461, 15.429], [5.719, 5.52, 20.5], [2.384, 5.196, 18.244], [3.968, 1.678, 20.986], [9.218, 2.788, 20.697], [5.718, 4.262, 22.082], [7.465, 3.113, 22.512], [3.967, 6.929, 20.983], [8.521, 3.96, 14.215], [7.467, 8.361, 22.508], [3.761, 8.083, 16.657], [3.882, 1.299, 18.925], [0.47, 3.11, 22.512], [5.455, 4.128, 16.53], [5.719, 9.512, 22.085], [9.22, 8.04, 20.694], [0.466, 5.551, 22.462], [9.396, -0.086, 18.433], [8.779, 4.197, 16.398], [9.222, 5.512, 20.501], [2.134, -0.071, 18.419], [2.212, 5.517, 20.503], [3.969, 3.112, 22.511], [1.991, 6.703, 16.934], [0.41, 8.081, 16.738], [0.468, 6.923, 20.987], [3.81, 9.228, 18.453], [5.744, 5.334, 18.419], [4.287, 1.962, 15.277], [0.469, 8.36, 22.513], [7.468, 5.554, 22.453], [7.485, 2.349, 14.928], [2.218, 4.261, 22.085], [7.467, 1.676, 20.987], [9.395, 6.847, 17.298], [7.412, 6.68, 18.896], [0.469, 1.675, 20.986], [5.718, 2.795, 20.691], [7.489, 9.593, 18.602], [9.398, 5.724, 14.0], [0.42, 4.833, 18.536], [5.721, 0.269, 20.504], [9.218, 4.26, 22.085], [0.466, 0.3, 22.457], [0.557, 1.234, 18.85], [1.687, 9.345, 13.73], [8.924, 1.383, 12.563], [5.618, 3.776, 12.372], [2.024, 9.217, 16.643], [7.306, 3.964, 18.587], [0.383, 2.667, 16.862], [6.235, 9.907, 12.17], [1.337, 5.168, 14.825], [9.129, 7.814, 12.527], [5.829, 1.638, 14.317], [0.176, 7.857, 14.726], [9.159, 0.225, 8.849]]}, "run_times": ["melt and quench of 2 cells with the learned potential PET-MAD, 64 runs (156 atoms): 2,071 to 7,393 s each on 4 vCPUs (AMD EPYC, Intel Xeon).", "r²SCAN relaxation, 126 runs (156 atoms): 105 to 1,042 s each on 16 vCPUs (AMD EPYC, Intel Xeon).", "HSE06 single point, 4 runs (156 atoms): 309 to 415 s each on 16 vCPUs (AMD EPYC)."]}